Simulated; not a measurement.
{"material": "amorphous SiO₂/largely crystalline HfO₂ with an oxide layer of 50% Lu and 50% Tl", "family": "dipole layers between amorphous silica and largely crystalline hafnia", "design": {"dopant": "Tl", "codopant": "Lu", "share": 50}, "added_cations_1e14_per_cm2": {"Lu": 3.63, "Tl": 3.63}, "method": "Learned potentials made this structure. NEP89 quenched the two films, and PET-MAD relaxed them, and then, with every mass set to 25 u, melted the middle of the stack at 5000 K, held it at 3200 K for 4.5 ps, cooled it to 1400 K in 9 ps and then to 100 K, and relaxed it. r²SCAN at 500 eV (PAW, Γ point, dipole correction) then relaxed it for up to 12 steps, towards 0.12 eV/Å. Atoms tagged 0 stayed where the potentials put them, and those tagged 2 moved as one body. The undoped stacks' and crystalline oxides' values were calculated beforehand in the DFT code, with the same PAW files. A threshold shift is the vacuum step of a blank, which is the same stack with a layer of HfO₂, less this stack's.", "check_against_measurements": "This method missed its check: for six elements, differences between mean shifts were 0.32 V off, where 0.25 was allowed and predicting no change gives 0.44. That supports a large change's direction, and not its size. The other quantities are unchecked. No measured shift was compared for Lu. No measured shift was compared for Tl.", "limits": "There is no silicon channel, gate metal or fixed charge, and the layer was put at the interface by hand. The potentials have no explicit long-range electrostatics. PET-MAD's energies favour large dipoles more than r²SCAN's do, so it probably exaggerates differences between layers. The slab's free faces can set its gap. The melt's height is fixed by an assumed volume for each oxide, which the added thickness mostly repeats.", "note": "This is one small glass. Its step scatters from glass to glass by 0.6 to 1.2 V, depending on the layer, so only the mean of many is a prediction. A state's shares are as the DFT code divides it among the atoms, and another division would give other shares.", "zero_of_the_shifts": "The blank only adds HfO₂ to HfO₂, which should shift nothing, yet its vacuum step lies 0.26 ± 0.05 V from that of the stack with no layer, for an unknown cause. So the zero of these shifts is unsure by about that much, and those from the blank were mostly more negative than the measured ones.", "threshold_shift_of_all_cells_V": {"mean": -0.734, "standard_error": 0.084, "cells": 125, "mean_from_the_stack_with_no_layer": -0.454}, "r2SCAN": {"vacuum_step_hafnia_less_silica_eV": 1.165, "slab_gap_eV": 3.063, "highest_filled_state_shares": {"Si": 0.0, "O": 0.87, "Hf": 0.04, "Tl": 0.09, "Lu": 0.0}, "lowest_empty_state_shares": {"Si": 0.05, "O": 0.45, "Hf": 0.02, "Tl": 0.44, "Lu": 0.04}, "threshold_shift_V": -2.691, "largest_force_left_eV_per_angstrom": 0.313, "dopants": {"Lu": {"effective_coordination_number": 4.96, "oxygen_bond_angstrom": 2.205, "share_of_its_oxygens_on_Si": 0.22, "share_of_its_oxygens_on_Hf": 0.83}, "Tl": {"effective_coordination_number": 4.45, "oxygen_bond_angstrom": 2.755, "share_of_its_oxygens_on_Si": 0.5, "share_of_its_oxygens_on_Hf": 0.64}}, "Si_O_Si_bridges": 42, "oxygens_on_one_Si": 12, "O_O_bonds": 0}, "structure_from_the_learned_potentials": {"cell_angstrom": [10.5, 10.5, 29.0], "elements": "Si Si O O Si O Si O Si Si O O O O O O Si O O Si O O Si O O O O O Si O O O O Si O O Si Si O O Si O Si Si O O Si Si O O O O O O Si O O O O O O O Si O O Si O Si Si O O Si O O O Hf Hf O Hf Hf O Hf Hf O O O O O O Hf O O O O O O O O O Hf Hf O O O Hf Hf O O O Hf O O O O Hf O Hf O O Hf Hf O Hf Hf Hf Hf O O O O O Hf O Hf O O O O O Hf O O O Hf O O Tl O Tl O O Lu Tl Tl O Lu O O Lu Lu", "tags": "1010111100011110001000011011000000011001111000111010100111000110000100011122122211121221221112212221211211121222212111221211212111222211212111221111111111111111", "positions_angstrom": [[1.802, 3.661, 13.093], [3.743, 7.962, 6.173], [4.913, 1.398, 15.128], [6.683, 7.696, 8.068], [6.858, 4.944, 16.303], [1.236, 7.732, 9.564], [6.329, 9.475, 12.011], [2.71, 5.616, 9.255], [7.82, 4.75, 7.226], [2.595, 2.684, 7.502], [5.491, 1.182, 6.339], [2.644, 4.079, 14.434], [4.467, 6.092, 12.9], [7.184, 1.537, 14.09], [5.92, 9.818, 10.45], [7.615, 5.301, 8.744], [2.109, 6.927, 8.482], [10.08, 1.79, 8.338], [6.064, 6.531, 10.517], [6.416, 6.373, 8.952], [4.412, 10.348, 8.301], [3.906, 3.559, 7.821], [4.159, 0.345, 6.765], [7.875, 9.789, 12.26], [6.103, 7.965, 12.53], [9.396, 4.462, 7.062], [5.339, 2.586, 12.601], [4.299, 1.378, 10.528], [6.806, 7.455, 6.456], [1.114, 6.364, 7.35], [6.284, 1.548, 8.835], [2.072, 2.208, 8.938], [2.573, 7.153, 5.32], [4.028, 4.717, 8.942], [5.128, 5.672, 8.289], [0.438, 1.756, 10.837], [10.499, 8.79, 9.35], [6.64, 1.864, 7.27], [7.368, 5.939, 6.2], [2.835, 3.079, 11.974], [10.279, 1.646, 12.336], [2.077, 7.073, 14.408], [9.388, 9.213, 12.295], [9.496, 8.738, 6.528], [3.752, 9.564, 5.873], [1.523, 3.654, 6.829], [5.614, 1.33, 13.686], [0.759, 1.318, 9.343], [4.577, 4.014, 10.32], [0.493, 5.216, 5.133], [6.934, 5.236, 12.664], [6.892, 3.44, 6.993], [1.022, 4.98, 12.595], [9.544, 8.254, 8.089], [1.056, 6.641, 5.758], [9.715, 7.953, 13.216], [9.67, 8.819, 10.71], [0.806, 10.202, 9.153], [3.296, 7.754, 7.737], [2.926, 1.389, 6.611], [8.011, 1.134, 6.873], [10.258, 0.052, 12.684], [4.269, 2.783, 11.346], [10.473, 7.84, 5.575], [5.292, 7.533, 5.84], [9.605, 1.288, 6.844], [10.063, 10.273, 6.463], [5.249, 0.498, 9.547], [0.107, 3.94, 6.125], [7.954, 8.522, 5.986], [10.096, 2.412, 5.736], [5.915, 6.377, 12.16], [6.856, 9.763, 16.061], [6.475, 4.617, 17.901], [1.83, 4.185, 22.05], [8.549, 0.684, 23.432], [7.769, 3.575, 13.527], [4.548, 7.69, 21.857], [3.303, 0.686, 23.442], [5.964, 2.436, 22.332], [8.922, 7.23, 18.627], [1.636, 7.93, 16.285], [6.774, 1.256, 16.254], [9.8, 4.188, 21.846], [1.03, 2.644, 20.24], [9.799, 0.687, 21.85], [4.599, 2.439, 23.808], [3.723, 3.931, 18.384], [4.548, 0.69, 21.854], [0.716, 5.936, 22.332], [9.02, 4.433, 18.66], [1.268, 7.644, 18.284], [7.152, 3.525, 15.57], [9.797, 7.687, 21.847], [1.829, 7.688, 22.052], [0.36, 0.962, 18.022], [9.847, 2.439, 23.806], [7.407, 9.437, 23.856], [7.406, 5.932, 23.861], [2.444, 7.824, 19.946], [5.963, 9.436, 22.334], [5.672, 0.721, 17.939], [9.289, 4.442, 14.141], [2.156, 2.436, 23.867], [4.596, 5.631, 18.019], [7.159, 0.821, 19.424], [2.993, 9.364, 16.279], [2.157, 9.437, 23.866], [6.579, 5.918, 20.22], [3.301, 7.686, 23.444], [7.078, 0.686, 22.04], [4.549, 4.194, 21.856], [1.828, 0.686, 22.054], [8.562, 2.288, 20.076], [0.716, 2.436, 22.336], [1.061, 9.312, 20.284], [2.28, 4.26, 19.747], [0.285, 6.184, 16.29], [9.848, 9.432, 23.806], [8.552, 7.683, 23.433], [7.359, 4.047, 19.757], [7.405, 2.434, 23.855], [10.106, 2.575, 18.794], [7.233, 7.83, 19.672], [0.715, 9.435, 22.335], [3.625, 5.75, 14.735], [7.079, 4.186, 22.042], [0.825, 2.368, 13.362], [7.829, 6.185, 16.023], [1.003, 4.105, 18.186], [7.075, 7.684, 22.048], [3.301, 4.186, 23.443], [9.847, 5.934, 23.803], [8.552, 4.184, 23.431], [0.992, 5.885, 20.147], [10.281, 8.848, 16.444], [4.598, 5.937, 23.818], [6.275, 9.518, 20.248], [2.155, 5.937, 23.863], [10.423, 5.888, 18.238], [3.292, 6.518, 16.687], [8.24, 9.597, 18.758], [4.6, 9.439, 23.812], [5.961, 5.934, 22.339], [3.712, 8.982, 19.099], [3.516, 6.087, 19.652], [3.298, 0.949, 19.672], [6.094, 7.592, 18.023], [2.259, 1.403, 16.097], [5.356, 10.423, 12.912], [6.078, 2.509, 20.136], [10.409, 6.135, 14.15], [10.158, 4.673, 10.494], [2.728, 8.349, 12.374], [8.08, 1.682, 17.696], [8.181, 8.19, 16.664], [5.311, 5.359, 15.846], [8.91, 2.477, 12.234], [4.849, 9.309, 17.353], [10.366, 9.525, 18.556]]}, "structure_after_r2SCAN": {"cell_angstrom": [10.5, 10.5, 29.0], "elements": "Si Si O O Si O Si O Si Si O O O O O O Si O O Si O O Si O O O O O Si O O O O Si O O Si Si O O Si O Si Si O O Si Si O O O O O O Si O O O O O O O Si O O Si O Si Si O O Si O O O Hf Hf O Hf Hf O Hf Hf O O O O O O Hf O O O O O O O O O Hf Hf O O O Hf Hf O O O Hf O O O O Hf O Hf O O Hf Hf O Hf Hf Hf Hf O O O O O Hf O Hf O O O O O Hf O O O Hf O O Tl O Tl O O Lu Tl Tl O Lu O O Lu Lu", "tags": "1010111100011110001000011011000000011001111000111010100111000110000100011122122211121221221112212221211211121222212111221211212111222211212111221111111111111111", "positions_angstrom": [[1.719, 3.903, 12.917], [3.743, 7.962, 6.173], [5.051, 1.52, 15.052], [6.683, 7.696, 8.068], [6.694, 5.465, 15.961], [1.233, 7.736, 9.542], [6.371, 9.633, 11.924], [2.699, 5.599, 9.224], [7.82, 4.75, 7.226], [2.595, 2.684, 7.502], [5.491, 1.182, 6.339], [2.458, 4.5, 14.241], [4.496, 6.354, 12.742], [7.293, 1.894, 13.912], [5.828, 9.843, 10.406], [7.615, 5.301, 8.744], [2.109, 6.927, 8.482], [10.08, 1.79, 8.338], [6.085, 6.674, 10.473], [6.416, 6.373, 8.952], [4.412, 10.348, 8.301], [3.906, 3.559, 7.821], [4.159, 0.345, 6.765], [7.886, 10.11, 11.971], [6.289, 8.147, 12.495], [9.396, 4.462, 7.062], [5.288, 2.733, 12.547], [4.258, 1.452, 10.501], [6.806, 7.455, 6.456], [1.114, 6.364, 7.35], [6.284, 1.548, 8.835], [2.072, 2.208, 8.938], [2.573, 7.153, 5.32], [4.028, 4.717, 8.942], [5.128, 5.672, 8.289], [0.455, 1.787, 10.808], [10.512, 8.795, 9.364], [6.64, 1.864, 7.27], [7.368, 5.939, 6.2], [2.786, 3.21, 11.886], [10.255, 1.855, 12.284], [1.907, 7.484, 14.035], [9.329, 9.462, 12.256], [9.496, 8.738, 6.528], [3.752, 9.564, 5.873], [1.523, 3.654, 6.829], [5.733, 1.546, 13.612], [0.764, 1.319, 9.336], [4.624, 4.061, 10.294], [0.493, 5.216, 5.133], [7.044, 5.483, 12.556], [6.892, 3.44, 6.993], [0.904, 5.124, 12.26], [9.544, 8.254, 8.089], [1.056, 6.641, 5.758], [9.377, 8.311, 13.366], [9.764, 8.838, 10.78], [0.804, 10.208, 9.127], [3.296, 7.754, 7.737], [2.926, 1.389, 6.611], [8.011, 1.134, 6.873], [10.19, 0.275, 12.695], [4.23, 2.867, 11.317], [10.473, 7.84, 5.575], [5.292, 7.533, 5.84], [9.605, 1.288, 6.844], [10.063, 10.273, 6.463], [5.2, 0.549, 9.54], [0.107, 3.94, 6.125], [7.954, 8.522, 5.986], [10.096, 2.412, 5.736], [5.961, 6.592, 12.111], [7.177, 10.288, 15.872], [6.381, 5.342, 17.575], [1.664, 5.118, 21.606], [8.384, 1.617, 22.988], [7.895, 3.91, 13.448], [4.382, 8.623, 21.412], [3.137, 1.62, 22.997], [5.798, 3.369, 21.887], [8.742, 8.214, 17.896], [1.581, 8.592, 15.858], [7.026, 1.782, 16.09], [9.634, 5.122, 21.402], [0.93, 3.556, 19.809], [9.633, 1.62, 21.406], [4.433, 3.373, 23.364], [3.658, 4.772, 18.144], [4.383, 1.623, 21.41], [0.55, 6.87, 21.888], [8.908, 5.328, 18.277], [1.151, 8.472, 17.838], [7.007, 3.965, 15.363], [9.632, 8.621, 21.402], [1.663, 8.622, 21.607], [0.424, 1.852, 17.632], [9.681, 3.372, 23.362], [7.241, 10.37, 23.411], [7.24, 6.865, 23.416], [2.343, 8.787, 19.479], [5.798, 10.37, 21.89], [5.829, 1.43, 17.634], [9.44, 4.646, 14.185], [1.99, 3.37, 23.423], [4.55, 6.487, 17.701], [7.166, 1.628, 19.26], [3.085, 9.824, 15.372], [1.991, 10.37, 23.422], [6.48, 6.845, 19.772], [3.135, 8.62, 22.999], [6.912, 1.619, 21.596], [4.383, 5.127, 21.412], [1.663, 1.62, 21.609], [8.501, 3.243, 19.706], [0.55, 3.369, 21.891], [0.944, 10.236, 19.795], [2.157, 5.189, 19.353], [-0.033, 7.077, 15.896], [9.682, 10.366, 23.362], [8.387, 8.616, 22.988], [7.282, 4.926, 19.434], [7.24, 3.367, 23.411], [10.033, 3.454, 18.377], [7.084, 8.761, 19.161], [0.549, 10.369, 21.89], [3.449, 6.209, 14.472], [6.913, 5.12, 21.597], [0.813, 2.572, 13.293], [7.673, 6.623, 15.493], [0.899, 5.041, 17.749], [6.91, 8.618, 21.604], [3.135, 5.119, 22.998], [9.682, 6.867, 23.359], [8.386, 5.117, 22.987], [0.805, 6.817, 19.733], [10.425, 9.756, 15.891], [4.432, 6.87, 23.374], [6.02, 10.369, 19.797], [1.99, 6.87, 23.418], [10.253, 6.77, 17.924], [3.153, 7.126, 16.319], [8.356, 10.495, 19.032], [4.434, 10.372, 23.368], [5.796, 6.867, 21.895], [3.449, 9.921, 18.366], [3.351, 7.017, 19.228], [3.28, 1.893, 19.201], [5.763, 8.364, 17.649], [2.276, 2.155, 16.046], [5.495, 10.613, 12.871], [6.003, 3.386, 19.745], [10.439, 6.44, 13.861], [10.218, 4.633, 10.192], [2.751, 9.855, 12.986], [8.331, 2.28, 17.438], [8.511, 8.613, 15.722], [5.151, 5.85, 15.528], [8.969, 2.79, 12.075], [4.815, 10.128, 16.772], [10.238, 10.392, 18.062]]}, "run_times": ["melt and quench of 2 cells with the learned potential PET-MAD, 64 runs (160 atoms): 1,968 to 5,215 s each on 4 vCPUs (AMD EPYC, Intel Xeon).", "r²SCAN relaxation, 125 runs (160 atoms): 128 to 1,288 s each on 16 vCPUs (AMD EPYC, Intel Xeon).", "HSE06 single point, 4 runs (160 atoms): 514 to 918 s each on 16 vCPUs (AMD EPYC, Intel Xeon)."]}